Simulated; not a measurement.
{"formula": "YRe2", "space_group": "P6_3/mmc", "property": "Bader charges", "method": {"name": "r²SCAN, with Bader's analysis of the density", "program": "our DFT code", "known_error": "In our tests on over 100 crystals, our DFT code's and VASP's mean charges of an element differed by 0.01 e in the median, and by about 0.3 e at most, in perchlorates, where our DFT code's match a calculation with all the electrons."}, "notes": ["A Bader charge is not an oxidation state: in a salt it's usually smaller, and in an alloy it also counts how the atoms share the space.", "Our own script averages the atoms' charges, and gives any maximum of the density on a bond between two like atoms of a non-metal or metalloid to those atoms.", "Electrons between the atoms, as in an electride, count as an atom's unless the density has a maximum there.", "The values leave out spin–orbit coupling."], "values": {"mean_charges_e": {"Y": 1.62, "Re": -0.81}, "mean_basin_volumes_Å3": {"Y": 13.9, "Re": 20.9}}, "structure": {"cell": {"a": 5.402, "c": 8.816}, "sites": [["Y", "4f", "1/3", "2/3", 0.0619], ["Re", "2a", 0, 0, 0], ["Re", "6h", 0.8293, 0.6586, 0.25]], "relaxed_in": "r²SCAN", "starting_structure": "a calculated one from the Materials Project"}, "ground_state": {"method": "r²SCAN", "program": "our DFT code", "energy_above_hull_meV_per_atom": 0, "magnetic_order": "none"}, "run_times": {"this_property": ["Our DFT code, r²SCAN single point with Bader charges (12 atoms, 486 k-points): 34 s on 4 vCPUs (AMD EPYC)."]}}